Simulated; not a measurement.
{"formula": "TbBS3", "space_group": "Pna2_1", "property": "lattice thermal conductivity", "of": {"temperature_K": 600}, "method": {"name": "the phonons' Boltzmann equation with three-phonon, four-phonon and isotope scattering, and wave-like tunnelling between branches, on forces from r²SCAN", "program": "Our DFT code, phono3py 4.13 and FourPhonon 1.3, with our own scripts for the force constants", "known_error": "In our test of r²SCAN near 300 K on 7 crystals with such strongly damped phonons, it was typically a factor of 1.4 from the measured value, and mostly too low."}, "notes": ["The conductivity is a mean over directions, for the perfect lattice as it is at 0 K, whether or not that survives to this temperature.", "The force constants were fitted to the forces in 70 randomly displaced supercells, with Born charges found by perturbation theory in our DFT code with r²SCAN.", "The strongest bonds set the cubic forces' share, which says little of a loosely held atom.", "The carriers' medians are weighted by the heat that each mode carries, and that of the free path needn't be the product of the other two. These medians follow whichever modes still carry the heat, so more scattering can raise them.", "Branches are counted from the lowest at each wavevector.", "The phonons' mesh has 315 wavevectors, and a listed mode's share of the heat is that of all its equivalent wavevectors together. The modes nearest Γ also stand for the longer waves that the mesh misses, so their shares, and those of the lowest frequencies, depend on the mesh.", "Tunnelling between branches is in the conductivity, and is left out of the shares of the heat and of the medians.", "The 4f levels of Tb, which scatter phonons and hold heat in a real crystal, are left out.", "An element's sites are numbered in the order in which the structure lists them.", "Wavevectors q are in the reciprocal axes of the conventional cell.", "Our tests of these vibrations against measurement had no crystal with a partly filled 4f shell in the core.", "The remaining notes are on the crystal's structure and ground state.", "Tb is calculated as trivalent, with its 4f electrons held in the core, so their moment and levels are left out. Its PAW file is pslibrary's, regenerated with an added f projector that was set by agreement with VASP.", "The gap in r²SCAN is usually too narrow, but the 4f levels that are left out, above all Pr's and Tb's, can really lie inside a wide gap, and make the real one narrower still."], "caution": "Some of these results are doubtful; see the notes after them.", "values": {"conductivity_W_per_m_K": 1.1, "conductivity_by_axis_W_per_m_K": {"a": 1.2, "b": 0.97, "c": 1.2}, "isotopically_pure_conductivity_W_per_m_K": 1.1, "conductivity_in_100_nm_grains_W_per_m_K": 0.92, "conductivity_by_axis_within_one_100_nm_grain_W_per_m_K": {"a": 0.94, "b": 0.8, "c": 1.0}, "frequency_below_which_heat_is_carried_in_100_nm_grains_cm-1": {"50%": 44, "90%": 95}, "percent_of_heat_by_the_lowest_three_branches_in_100_nm_grains": 77, "lattice_thermal_diffusivity_mm2_per_s": 0.55, "isochoric_heat_capacity_MJ_per_m3_K": 2.01, "heat_carriers": {"median_free_path_nm": 17, "median_speed_km_per_s": 2.6, "median_lifetime_ps": 5.2, "percent_of_heat_capacity_that_carries_half_the_heat": 0.45}, "frequency_below_which_heat_is_carried_cm-1": {"50%": 42, "90%": 83}, "percent_of_heat_by_frequency_cm-1": {"0 to 20": 12, "20 to 40": 34, "40 to 60": 33, "60 to 80": 10, "80 to 100": 3, "100 to 120": 1, "120 to 140": 1, "140 to 160": 2, "over 160": 4}, "percent_of_heat_by_branch": {"1": 27, "2": 24, "3": 31, "4": 3, "5": 4, "6": 1, "7 to 60": 11}, "modes_that_carry_the_most_heat": [{"branch": 3, "at": "q = (1/7, 0, 0)", "equivalent_wavevectors": 2, "frequency_cm-1": 30, "speed_km_per_s": 4.4, "lifetime_ps": 18, "percent_of_heat": 5.0}, {"branch": 3, "at": "q = (1/7, 1/9, 0)", "equivalent_wavevectors": 4, "frequency_cm-1": 42, "speed_km_per_s": 4.4, "lifetime_ps": 9.1, "percent_of_heat": 4.0}, {"branch": 3, "at": "q = (0, 0, 1/5)", "equivalent_wavevectors": 2, "frequency_cm-1": 36, "speed_km_per_s": 4.5, "lifetime_ps": 9.6, "percent_of_heat": 3.3}, {"branch": 1, "at": "q = (1/7, 0, 0)", "equivalent_wavevectors": 2, "frequency_cm-1": 19, "speed_km_per_s": 2.9, "lifetime_ps": 29, "percent_of_heat": 3.3}, {"branch": 1, "at": "q = (0, 1/9, 0)", "equivalent_wavevectors": 2, "frequency_cm-1": 17, "speed_km_per_s": 2.8, "lifetime_ps": 34, "percent_of_heat": 3.2}, {"branch": 3, "at": "q = (0, 1/9, 0)", "equivalent_wavevectors": 2, "frequency_cm-1": 23, "speed_km_per_s": 3.6, "lifetime_ps": 20, "percent_of_heat": 3.1}, {"branch": 3, "at": "q = (1/7, 1/9, 1/5)", "equivalent_wavevectors": 8, "frequency_cm-1": 56, "speed_km_per_s": 4.1, "lifetime_ps": 3.9, "percent_of_heat": 3.0}, {"branch": 3, "at": "q = (1/7, 0, 1/5)", "equivalent_wavevectors": 4, "frequency_cm-1": 49, "speed_km_per_s": 4.4, "lifetime_ps": 5.1, "percent_of_heat": 2.6}], "heat_capacity_weighted_anharmonic_linewidth_percent_of_frequency": 4.6, "cubic_forces_at_classical_thermal_displacements_percent_of_harmonic": 23, "four_phonon_percent_of_heat_carrying_phonons_scattering": 9, "tunnelling_percent_of_conductivity": 21}, "structure": {"cell": {"a": 7.192, "b": 6.145, "c": 8.729}, "sites": [["Tb", "4a", 0.1213, 0.0535, 0], ["B", "4a", 0.1419, 0.6022, 0.1679], ["S", "4a", 0.0088, 0.373, 0.5041], ["S", "4a", 0.1746, 0.8274, 0.3014], ["S", "4a", 0.2079, 0.8656, 0.6955]], "relaxed_in": "r²SCAN", "starting_structure": "a measured one from the Crystallography Open Database"}, "ground_state": {"method": "r²SCAN", "program": "our DFT code", "energy_above_hull_meV_per_atom": 15, "magnetic_order_without_4f_moments": "none"}, "notes_on_the_results": {"notes": ["The conductivity would be 8% higher without four-phonon scattering, and unchanged in the relaxation-time approximation.", "Our own correction for the longest sound waves, which phono3py's mesh samples poorly, gives 15% of the conductivity.", "The grains' walls are taken to scatter every phonon. The conductivity in grains includes 0.23 W/(m K) of tunnelling, which was calculated again with the walls' scattering added to the modes' widths. The values by axis within one grain include tunnelling.", "Tunnelling isn't calculated again for the mean values without four-phonon scattering and with one isotope of each element, but is held at 0.23 W/(m K).", "By the fitted force constants, the lowest optical mode at Γ is 70 cm⁻¹, with 94% of its kinetic energy on Tb; and the lowest mode of the waves that double the cell, at q = (1/2, 1/2, 0), is 36 cm⁻¹, with 74% of its kinetic energy on Tb and 25% on S (13% on S1). Under 40 cm⁻¹ the fit can be off by tens of cm⁻¹, and can hide a weak instability. A mode can be low because its atoms are heavy, so these shares needn't show which atom is held most loosely.", "At 600 K its phonons are strongly damped. Heat then also shifts their frequencies, which is left out, and can change the value by a third or more.", "A separate calculation of its harmonic spectrum, by frozen waves, found no imaginary mode at its own wavevectors."]}, "run_times": {"this_property": ["Drawing of randomly displaced supercells: 3 s on 4 vCPUs (AMD EPYC).", "Our DFT code, r²SCAN single point, 74 runs: from 8 s (80 atoms, 4 k-points) to 35 s (100 atoms, 12 k-points) on 16 vCPUs, summing to 20 min.", "Our DFT code, r²SCAN DFPT permittivity and Born charges with their ground state (20 atoms, 54 k-points, 360-point k-mesh for the field's response in a reduced basis): 3.9 min on 16 vCPUs (AMD EPYC).", "phono3py and FourPhonon, phonon Boltzmann transport with three-phonon scattering and randomly sampled four-phonon processes, after a fit of force constants to given forces (20 atoms, 315 three-phonon q-points): 4.4 min on 16 vCPUs (AMD EPYC).", "Together these used 7.6 vCPU-hours."]}}